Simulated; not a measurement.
{"formula": "Ag3SbS3", "space_group": "R3c", "property": "band gap's change with temperature", "method": {"name": "the non-adiabatic theory of Allen, Heine and Cardona, with r²SCAN's electrons and harmonic phonons from displaced atoms in a supercell", "program": "VASP 6.6.1, with our DFT code for the Born charges, the electronic permittivity and the expansion's effect on the gap; UPET 0.3.1 for the learned potentials; phonopy 4.13.0 to test the phonons; and our own scripts for the force constants, the longest polar waves, Fröhlich's estimate and the expansion", "known_error": "In our tests on tetrahedral group IV, III–V and II–VI semiconductors, 12 slopes near 300 K were typically 12% off measurement, mostly too gentle, and 15 zero-point shifts 40% off (most against the values in Miglio et al., arXiv:2011.12765), mostly too large in size, but other crystals may err far more: in LiH the method missed nearly all of the gap's measured fall from 0 to 300 K."}, "notes": ["The thermal expansion is by the quasi-harmonic approximation to first order, in the learned potential PET-MAD, on a structure that the potential relaxed and DFT didn't. Its strains are put on the cell that is given, and DFT gives their effect on the gap.", "Such potentials' expansions are typically 10 to 20% off measurement, and sometimes far more, and they often err on which axis expands more.", "The phonons were calculated in one supercell, of 112 atoms and with one wave vector for its electrons, and interpolated to a mesh of 12×12×12, with a correction for longer polar waves.", "A broadening of the levels by 20 meV leaves the polar phonons' part of the slope unsure by about 20%, and usually too steep.", "The interpolation has the atoms' dipoles but not their quadrupoles, which overstates the piezoelectric coupling to sound, and can steepen the gap's fall by a few hundredths of a meV/K.", "With Sb, spin–orbit coupling can change an edge and its shift.", "Each shift, and each change of the cell, is from the static crystal, whose atoms are at rest. A band edge's shift is positive upward in energy. The edges' wave vectors are the ground state's, and a real or warm crystal may order its valleys otherwise. Excitons, spin–orbit coupling and the phonons' anharmonicity are left out.", "The real gap of some compounds of Ag widens with warming. If this is such a crystal, even the slope's sign may be wrong. After our tests, and with our DFT code, this method gave PbTe +0.03 meV/K in all and −0.08 at a fixed lattice, against a measured +0.3 to +0.5 (quoted in arXiv:1809.02643).", "Fröhlich's binding, αħω, is what the field of the polar phonons alone would give a carrier at its band edge, and is only for comparison. Its mass is the square of the mean of √m over directions and over the edge's bands, a polar phonon's energy from the edge.", "A band edge's k is in the reciprocal vectors of the cell that is given.", "The remaining notes are on the crystal's structure and ground state.", "A real form can lie above another if it is made at high pressure or temperature. DFT can also misrank two forms, as r²SCAN puts rutile above anatase, and hcp Co above bcc.", "r²SCAN puts Cu's and Ag's filled d levels too high, so such a compound's gap is typically 0.6 to 1.1 eV too narrow, and can close."], "caution": "Some of these results are doubtful; see the notes after them.", "values": {"slope_at_300_K_meV_per_K": null, "zero_point_shift_meV": null, "shift_at_300_K_meV": null}, "structure": {"cell": {"a": 10.931, "c": 9.261}, "sites": [["Ag", "18b", 0.0415, 0.4139, 0], ["Sb", "6a", 0, 0, 0.1333], ["S", "18b", 0.2135, 0.441, 0.6656]], "relaxed_in": "r²SCAN", "starting_structure": "a measured one from the Crystallography Open Database"}, "measured": ["The measured band gap is 1.91 eV, at 300 K, from the optical absorption edge, on a single crystal, taken here to be of the form with space group R3c (Rudysh et al., Physical Chemistry Chemical Physics, 2023).", "A measured gap includes the effects of vibrations and of spin–orbit coupling, which usually narrow it, and an optical one is lower again by the exciton's binding. Where the gap is indirect, a value that isn't said to be direct or indirect may be the lowest direct gap."], "ground_state": {"method": "r²SCAN", "program": "our DFT code", "energy_above_hull_meV_per_atom": 9, "band_gap_eV": 1.13, "band_gap_with_spin_orbit_eV": 1.12, "magnetic_order": "none"}, "notes_on_the_results": {"notes": ["No value is given.", "In r²SCAN a phonon branch is imaginary or nearly so between the wave vectors that were calculated.", "Either the crystal is close to a distortion or the interpolation fails, and harmonic averages can't be trusted.", "With harmonic phonons, Ag would move by over 0.25 Å along each axis at 300 K, which is too far for this theory. That rests on its softest modes, which depend on the functional and the supercell.", "The run's numbers follow all the same, and may be far off.", "Relaxed again for the vibrations, in the same cell, the atoms move by up to 0.01 Å.", "At a fixed lattice, zero-point motion moves the valence edge (at Γ) by +14 meV and the conduction edge (at the zone-boundary point k = (0.5, 0.5, 0)) by −58, and so the gap by −72.", "At 300 K these are −504, −311 and +193 meV.", "For comparison, the long-range field of polar phonons alone would bind a hole by 19 meV (α = 2.7, with ⟨√m⟩² = 0.52 electron masses), and an electron by 18 meV (α = 2.5, with ⟨√m⟩² = 0.43 electron masses).", "That is Fröhlich's αħω, with ε∞ = 7.9, ε₀ = 19.4 and a mean polar phonon of 7 meV.", "The phonons' mean energy is 18 meV.", "The atoms' root mean square displacements along one axis at 0 and 300 K are, in pm: S 5.8 and 17.1; Ag 6.5 and 30.0; Sb 4.5 and 16.1.", "The crystal distorts, or has imaginary modes at rest or under a slight strain, in the learned potential PET-OMAD, which relaxes the structure in place of DFT.", "The expansion changes the volume by +0.16% at 0 K and +0.05% at 300 K, by which temperature it has changed a by +1.05% and c by −2.02%.", "That would move the gap by +21 meV at 0 K and +58 meV at 300 K, with a slope of +0.177 meV/K.", "A check by a second learned potential gave no usable result.", "At a fixed lattice, the gap changes by +0.800 meV/K near 300 K.", "With that expansion, which is itself unsure, the gap's shifts at 0 and 300 K would be −52 and +251 meV, with a slope of +0.977 meV/K.", "None of these shifts is settled.", "Halving that mesh moves the shifts at 0 and 300 K by 27 and 3 meV, and the slope by 0.10 meV/K.", "Some phonons come out imaginary or next to zero from the interpolation, and the imaginary ones are left out.", "Ag moves so far that anharmonicity, which is left out, probably matters at 300 K.", "In a first supercell, of 56 atoms, a phonon branch came out imaginary or nearly so between the calculated wave vectors, so the run was repeated in one of 112 atoms, whose result this is.", "In the first supercell the gap's shifts at a fixed lattice, at 0 and 300 K, were −71 and +52 meV, with a slope of +0.320 meV/K, and may be far off.", "In VASP's runs for the vibrations, the gap between the wave vectors of the ground state's edges is 1.12 eV before any shift.", "The remaining notes are on the crystal's structure and ground state.", "Its cell's c ends 6% longer than in the measured structure from which it began, which is beyond the usual error.", "The crystal lies 9 meV per atom above another structure of this formula, a measured one (COD 9009268) in space group P2_1/c."]}, "run_times": {"this_property": ["Our DFT code, r²SCAN single point, 5 runs (14 atoms): from 13 s (54 k-points) to 15 s (144 k-points) on 4 vCPUs (AMD EPYC), summing to 70 s.", "Our DFT code, r²SCAN DFPT permittivity and Born charges with their ground state (14 atoms, 54 k-points, further k-points of its own for the field's response): 35 s on 16 vCPUs (AMD EPYC).", "The learned potential PET-OMAD, relaxation, and quasi-harmonic phonons in supercells (14-atom unit cell): 88 s on 4 vCPUs (AMD EPYC).", "The learned potential PET-MAD, relaxation, and quasi-harmonic phonons in supercells (14-atom unit cell): 1.7 min on 4 vCPUs (AMD EPYC).", "Our DFT code, r²SCAN single point with band energies, 4 runs (14 atoms, bands at 14 k-points): from 22 s (28 k-points) to 25 s (54 k-points) on 4 vCPUs (Intel Xeon), summing to 93 s.", "The learned potential PET-OMat, relaxation, and quasi-harmonic phonons in supercells (14-atom unit cell): 87 s on 4 vCPUs (AMD EPYC).", "Our DFT code, r²SCAN single point with band energies (14 atoms, 54 k-points, bands at 11 k-points): 19 s on 4 vCPUs (AMD EPYC)."]}}